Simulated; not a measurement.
{"material": "amorphous SiO₂/largely crystalline HfO₂ with an oxide layer of 75% Ge and 25% Nb", "family": "dipole layers between amorphous silica and largely crystalline hafnia", "design": {"dopant": "Nb", "codopant": "Ge", "share": 75}, "added_cations_1e14_per_cm2": {"Ge": 5.44, "Nb": 1.81}, "method": "Learned potentials made this structure. NEP89 quenched the two films, and PET-MAD relaxed them, and then, with every mass set to 25 u, melted the middle of the stack at 5000 K, held it at 3200 K for 4.5 ps, cooled it to 1400 K in 9 ps and then to 100 K, and relaxed it. r²SCAN at 500 eV (PAW, Γ point, dipole correction) then relaxed it for up to 12 steps, towards 0.12 eV/Å. Atoms tagged 0 stayed where the potentials put them, and those tagged 2 moved as one body. The undoped stacks' and crystalline oxides' values were calculated beforehand in the DFT code, with the same PAW files. A threshold shift is the vacuum step of a blank, which is the same stack with a layer of HfO₂, less this stack's.", "check_against_measurements": "This method missed its check: for six elements, differences between mean shifts were 0.32 V off, where 0.25 was allowed and predicting no change gives 0.44. That supports a large change's direction, and not its size. The other quantities are unchecked. No measured shift was compared for Ge. No measured shift was compared for Nb.", "limits": "There is no silicon channel, gate metal or fixed charge, and the layer was put at the interface by hand. The potentials have no explicit long-range electrostatics. PET-MAD's energies favour large dipoles more than r²SCAN's do, so it probably exaggerates differences between layers. The slab's free faces can set its gap. The melt's height is fixed by an assumed volume for each oxide, which the added thickness mostly repeats.", "note": "This is one small glass. Its step scatters from glass to glass by 0.6 to 1.2 V, depending on the layer, so only the mean of many is a prediction. A state's shares are as the DFT code divides it among the atoms, and another division would give other shares.", "zero_of_the_shifts": "The blank only adds HfO₂ to HfO₂, which should shift nothing, yet its vacuum step lies 0.26 ± 0.05 V from that of the stack with no layer, for an unknown cause. So the zero of these shifts is unsure by about that much, and those from the blank were mostly more negative than the measured ones. This layer's mean shift is negative from the blank and positive from the stack with no layer, so the calculation doesn't show which way it moves a threshold.", "threshold_shift_of_all_cells_V": {"mean": -0.084, "standard_error": 0.078, "cells": 128, "mean_from_the_stack_with_no_layer": 0.18}, "r2SCAN": {"vacuum_step_hafnia_less_silica_eV": -2.308, "slab_gap_eV": 3.02, "highest_filled_state_shares": {"O": 0.95, "Si": 0.01, "Hf": 0.02, "Ge": 0.01, "Nb": 0.03}, "lowest_empty_state_shares": {"O": 0.32, "Si": 0.0, "Hf": 0.03, "Ge": 0.02, "Nb": 0.62}, "threshold_shift_V": 1.137, "largest_force_left_eV_per_angstrom": 0.083, "dopants": {"Ge": {"effective_coordination_number": 3.95, "oxygen_bond_angstrom": 1.745, "share_of_its_oxygens_on_Si": 0.19, "share_of_its_oxygens_on_Hf": 0.52}, "Nb": {"effective_coordination_number": 4.02, "oxygen_bond_angstrom": 1.875, "share_of_its_oxygens_on_Si": 0.22, "share_of_its_oxygens_on_Hf": 0.33}}, "Si_O_Si_bridges": 45, "oxygens_on_one_Si": 6, "O_O_bonds": 0}, "structure_from_the_learned_potentials": {"cell_angstrom": [10.5, 10.5, 29.0], "elements": "O O O O O Si Si O O O O O O O Si O O Si O O O Si Si Si Si O O Si O O O Si O Si O O O O O O O Si O O O Si O Si O O Si Si O O Si O Si O O Si Si O O O Si O Si O O Si O Si Hf Hf Hf Hf Hf O O O O Hf O O Hf O Hf Hf Hf O O O O Hf O Hf O O O O O O O O O O O O O O O Hf Hf O Hf O Hf O O O Hf O Hf O O O O Hf O Hf O Hf Hf Hf O O O O O O O O O Hf O Ge O Nb Ge O O Nb O O Ge O O O Ge O O Ge O O O Ge O O O", "tags": "1110111100111110000111101000101100000110110110000100000100101100011000012121212121222121221112221112222122112112122122121111221111112122122122111111111111111111111111111", "positions_angstrom": [[3.739, 8.981, 12.301], [2.325, 7.73, 10.451], [2.079, 4.69, 9.986], [6.349, 4.383, 5.664], [7.024, 8.929, 9.268], [3.331, 7.515, 11.727], [1.723, 3.803, 11.313], [4.668, 6.916, 11.115], [3.03, 7.819, 6.016], [0.044, 4.913, 8.394], [10.345, 0.419, 9.684], [8.153, 3.764, 12.311], [8.109, 9.793, 11.784], [6.224, 5.0, 11.269], [2.903, 10.269, 11.796], [4.617, 9.996, 6.185], [5.6, 1.878, 5.67], [1.66, 4.864, 8.451], [2.139, 3.711, 7.418], [7.12, 10.489, 16.28], [7.289, 7.421, 11.305], [6.829, 3.536, 11.398], [2.47, 8.903, 9.327], [7.954, 4.515, 5.928], [6.134, 6.462, 10.703], [3.749, 8.804, 8.365], [10.024, 2.492, 7.35], [2.183, 3.877, 5.798], [6.75, 2.87, 9.867], [4.959, 3.397, 7.744], [1.431, 10.142, 12.47], [10.19, 1.786, 10.495], [3.728, 3.622, 5.368], [8.817, 10.15, 6.064], [9.662, 0.844, 5.333], [1.021, 2.878, 5.202], [1.15, 9.013, 8.363], [5.704, 2.697, 12.228], [6.322, 6.413, 9.096], [2.187, 6.271, 7.856], [1.171, 2.364, 10.771], [4.228, 2.411, 11.638], [5.723, 0.973, 8.143], [9.46, 8.512, 9.88], [2.693, 10.26, 10.193], [6.803, 7.678, 8.215], [1.872, 5.429, 5.389], [10.202, 9.527, 8.847], [5.679, 7.827, 7.046], [3.726, 1.036, 12.306], [5.149, 3.364, 6.116], [10.038, 2.383, 5.722], [9.385, 9.998, 7.566], [8.171, 4.303, 7.544], [5.798, 0.552, 6.561], [4.277, 2.242, 10.019], [9.48, 3.697, 8.292], [8.848, 3.365, 5.182], [9.422, 1.493, 11.894], [4.233, 8.568, 6.851], [7.999, 8.689, 10.6], [9.362, 2.973, 9.732], [7.244, 10.468, 6.181], [8.555, 5.945, 5.412], [9.135, 7.288, 6.131], [3.178, 3.576, 11.996], [5.471, 2.386, 8.939], [8.223, 7.359, 7.49], [0.26, 7.228, 6.309], [1.817, 6.752, 6.344], [8.934, 8.699, 5.33], [8.652, 0.417, 12.823], [0.906, 1.284, 23.382], [4.96, 4.771, 19.551], [3.501, 3.034, 22.297], [10.342, 4.894, 19.56], [8.749, 6.534, 22.274], [3.64, 2.946, 20.126], [2.384, 4.782, 22.001], [8.934, 6.385, 20.159], [7.629, 4.785, 21.989], [2.327, 3.167, 18.291], [4.871, 3.038, 23.77], [7.314, 10.028, 23.807], [6.166, 1.282, 23.393], [7.674, 8.343, 19.026], [3.502, 6.536, 22.294], [7.906, 10.157, 18.023], [8.747, 10.034, 22.273], [2.058, 3.031, 23.818], [8.636, 1.5, 18.219], [6.288, 4.844, 17.945], [1.914, 10.48, 15.325], [6.166, 4.784, 23.39], [10.116, 3.033, 23.749], [0.91, 4.781, 23.384], [0.962, 1.271, 18.23], [1.286, 6.694, 15.467], [8.864, 5.599, 14.993], [4.911, 1.29, 21.812], [4.911, 8.284, 21.81], [7.315, 6.534, 23.805], [2.056, 6.534, 23.81], [0.98, 6.818, 19.579], [7.63, 8.283, 21.986], [10.158, 1.287, 21.792], [2.425, 2.467, 16.279], [2.344, 9.126, 17.513], [10.159, 8.288, 21.794], [8.873, 4.661, 17.965], [9.447, 6.43, 12.479], [6.167, 8.281, 23.389], [5.66, 8.36, 19.861], [7.314, 3.035, 23.807], [0.91, 8.285, 23.381], [3.586, 4.659, 18.199], [3.499, 10.037, 22.293], [4.87, 10.037, 23.765], [3.777, 1.262, 17.947], [2.055, 10.034, 23.814], [10.317, 5.687, 16.333], [8.918, 3.195, 20.131], [4.808, 1.235, 19.698], [4.893, 1.431, 15.152], [10.117, 6.535, 23.748], [4.87, 6.535, 23.77], [0.945, 3.168, 19.859], [2.588, 8.088, 19.367], [3.716, 6.623, 20.238], [7.59, 6.41, 18.18], [4.163, 6.898, 15.371], [7.494, 3.201, 17.922], [8.747, 3.034, 22.274], [10.046, 1.576, 19.744], [2.383, 1.286, 21.999], [10.158, 4.782, 21.796], [7.169, 2.74, 16.042], [2.385, 8.287, 22.0], [4.909, 4.788, 21.811], [9.049, 10.18, 20.12], [10.114, 10.04, 23.747], [7.63, 1.283, 21.995], [4.456, 7.955, 18.256], [9.83, 8.172, 19.55], [6.617, 7.454, 16.737], [1.766, 3.325, 14.876], [3.812, 9.774, 20.165], [3.568, 0.579, 16.151], [4.957, 7.871, 16.536], [0.914, 4.584, 17.774], [7.367, 0.999, 13.631], [9.457, 4.918, 13.246], [2.665, 6.666, 12.915], [0.666, 4.399, 12.354], [0.963, 10.063, 17.923], [6.079, 2.757, 19.336], [4.585, 9.532, 16.073], [6.254, 6.447, 19.811], [2.727, 6.25, 14.61], [9.835, 9.504, 17.644], [1.022, 9.444, 19.656], [6.696, 1.298, 15.202], [9.739, 0.032, 14.015], [1.431, 2.085, 13.694], [6.214, 10.333, 19.232], [0.939, 0.434, 13.92], [9.559, 7.007, 17.727], [3.005, 4.522, 14.646], [0.208, 4.058, 15.05]]}, "structure_after_r2SCAN": {"cell_angstrom": [10.5, 10.5, 29.0], "elements": "O O O O O Si Si O O O O O O O Si O O Si O O O Si Si Si Si O O Si O O O Si O Si O O O O O O O Si O O O Si O Si O O Si Si O O Si O Si O O Si Si O O O Si O Si O O Si O Si Hf Hf Hf Hf Hf O O O O Hf O O Hf O Hf Hf Hf O O O O Hf O Hf O O O O O O O O O O O O O O O Hf Hf O Hf O Hf O O O Hf O Hf O O O O Hf O Hf O Hf Hf Hf O O O O O O O O O Hf O Ge O Nb Ge O O Nb O O Ge O O O Ge O O Ge O O O Ge O O O", "tags": "1110111100111110000111101000101100000110110110000100000100101100011000012121212121222121221112221112222122112112122122121111221111112122122122111111111111111111111111111", "positions_angstrom": [[3.663, 8.874, 12.33], [2.288, 7.692, 10.405], [2.085, 4.699, 9.989], [6.349, 4.383, 5.664], [6.994, 8.931, 9.25], [3.301, 7.437, 11.656], [1.733, 3.768, 11.277], [4.654, 6.94, 11.003], [3.03, 7.819, 6.016], [0.044, 4.913, 8.394], [10.341, 0.408, 9.681], [8.106, 3.687, 12.22], [8.033, 9.815, 11.687], [6.16, 4.995, 11.296], [2.858, 10.171, 11.791], [4.617, 9.996, 6.185], [5.6, 1.878, 5.67], [1.66, 4.864, 8.451], [2.139, 3.711, 7.418], [6.898, 10.199, 15.985], [7.26, 7.418, 11.29], [6.744, 3.516, 11.365], [2.463, 8.881, 9.307], [7.954, 4.515, 5.928], [6.125, 6.443, 10.675], [3.749, 8.804, 8.365], [10.024, 2.492, 7.35], [2.183, 3.877, 5.798], [6.698, 2.882, 9.84], [4.959, 3.397, 7.744], [1.365, 9.989, 12.415], [10.18, 1.778, 10.469], [3.728, 3.622, 5.368], [8.817, 10.15, 6.064], [9.662, 0.844, 5.333], [1.021, 2.878, 5.202], [1.15, 9.013, 8.363], [5.65, 2.652, 12.199], [6.365, 6.384, 9.08], [2.187, 6.271, 7.856], [1.163, 2.358, 10.706], [4.187, 2.313, 11.612], [5.723, 0.973, 8.143], [9.447, 8.5, 9.862], [2.694, 10.217, 10.194], [6.803, 7.678, 8.215], [1.872, 5.429, 5.389], [10.202, 9.527, 8.847], [5.679, 7.827, 7.046], [3.685, 0.942, 12.298], [5.149, 3.364, 6.116], [10.038, 2.383, 5.722], [9.385, 9.998, 7.566], [8.171, 4.303, 7.544], [5.798, 0.552, 6.561], [4.242, 2.167, 9.996], [9.48, 3.697, 8.292], [8.848, 3.365, 5.182], [9.449, 1.466, 11.886], [4.233, 8.568, 6.851], [7.978, 8.668, 10.557], [9.336, 2.963, 9.726], [7.244, 10.468, 6.181], [8.555, 5.945, 5.412], [9.135, 7.288, 6.131], [3.162, 3.492, 11.975], [5.434, 2.371, 8.923], [8.223, 7.359, 7.49], [0.26, 7.228, 6.309], [1.817, 6.752, 6.344], [8.934, 8.699, 5.33], [8.59, 0.397, 12.737], [0.663, 0.921, 23.155], [4.75, 4.466, 19.348], [3.257, 2.672, 22.07], [10.15, 4.589, 19.35], [8.505, 6.171, 22.047], [3.378, 2.587, 19.915], [2.141, 4.42, 21.775], [8.694, 6.043, 19.938], [7.386, 4.422, 21.762], [2.114, 2.859, 18.109], [4.628, 2.676, 23.544], [7.07, 9.666, 23.58], [5.922, 0.92, 23.166], [7.481, 8.034, 18.862], [3.258, 6.173, 22.068], [7.676, 9.787, 17.721], [8.503, 9.671, 22.046], [1.814, 2.669, 23.592], [8.431, 1.104, 17.993], [6.144, 4.529, 17.815], [1.69, 10.261, 15.301], [5.922, 4.421, 23.164], [9.872, 2.671, 23.522], [0.667, 4.419, 23.157], [0.798, 0.883, 17.979], [1.181, 6.448, 15.259], [8.839, 5.6, 14.734], [4.667, 0.928, 21.585], [4.668, 7.922, 21.584], [7.071, 6.172, 23.578], [1.813, 6.172, 23.584], [0.738, 6.481, 19.455], [7.387, 7.921, 21.76], [9.914, 0.925, 21.566], [2.271, 2.259, 16.098], [1.981, 8.473, 17.289], [9.915, 7.925, 21.567], [8.72, 4.366, 17.773], [9.417, 6.287, 12.12], [5.924, 7.919, 23.162], [5.468, 8.07, 19.654], [7.07, 2.672, 23.58], [0.666, 7.922, 23.155], [3.436, 4.286, 17.968], [3.256, 9.674, 22.067], [4.626, 9.674, 23.539], [3.595, 0.964, 17.734], [1.812, 9.672, 23.588], [10.211, 5.483, 16.147], [8.657, 2.785, 19.887], [4.602, 0.911, 19.489], [4.777, 1.272, 14.919], [9.873, 6.172, 23.522], [4.627, 6.173, 23.544], [0.68, 2.807, 19.622], [2.35, 7.737, 19.181], [3.46, 6.224, 20.012], [7.396, 6.113, 17.997], [4.091, 6.666, 15.192], [7.37, 2.886, 17.925], [8.504, 2.672, 22.047], [9.85, 1.165, 19.49], [2.139, 0.924, 21.772], [9.915, 4.42, 21.569], [6.996, 2.478, 16.036], [2.142, 7.925, 21.774], [4.665, 4.426, 21.584], [8.821, 9.828, 19.931], [9.871, 9.677, 23.521], [7.386, 0.921, 21.769], [4.25, 7.649, 18.08], [9.617, 7.868, 19.348], [6.448, 7.315, 16.611], [1.595, 3.156, 14.714], [3.597, 9.446, 19.951], [3.425, 0.487, 15.906], [4.773, 7.696, 16.374], [0.786, 4.358, 17.627], [7.32, 1.028, 13.504], [9.413, 4.866, 13.04], [2.648, 6.47, 12.757], [0.707, 4.31, 12.394], [0.789, 9.673, 17.613], [5.854, 2.456, 19.232], [4.301, 9.351, 15.973], [6.023, 6.16, 19.616], [2.649, 6.035, 14.439], [9.615, 9.196, 17.417], [0.81, 9.144, 19.42], [6.57, 1.135, 15.053], [9.604, -0.115, 13.937], [1.372, 1.873, 13.569], [5.993, 10.03, 18.944], [0.799, 0.254, 13.845], [9.365, 6.72, 17.547], [2.873, 4.312, 14.536], [0.014, 3.778, 15.003]]}, "run_times": ["melt and quench of 2 cells with the learned potential PET-MAD, 64 runs (169 atoms): 3,325 to 6,371 s each on 4 vCPUs (AMD EPYC, Intel Xeon).", "r²SCAN relaxation, 128 runs (169 atoms): 109 to 1,990 s each on 16 vCPUs (AMD EPYC, Intel Xeon).", "HSE06 single point, 4 runs (169 atoms): 419 to 728 s each on 16 vCPUs (AMD EPYC, Intel Xeon)."]}